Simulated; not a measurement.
{"formula": "HfNb2Ga", "space_group": "Cmcm", "property": "relaxed structure and formation energy", "method": {"name": "r²SCAN", "program": "dft", "known_error": "On alloys and other crystals with few anions or none in our tests, it missed measured formation enthalpies by 0.05 eV per atom and volumes by 1.5% on average. Its competing phases and elements may have used any of our builds. Put on one zero, their energies agreed within 0.13 meV per atom in nine of ten, but about one magnetic run in fifty ended in another state."}, "notes": ["A learned potential took the relaxation's first steps, and DFT finished it. No distortion of lower symmetry was looked for, except any that an order of spins or orbitals brings, so the crystal may be unstable against one.", "The values with spin–orbit coupling rest on a further run, with no atom moved. All the others leave it out.", "The hull is built from a list of measured and predicted phases of these elements, in the same method. Most of those were relaxed by a learned potential and then loosely by DFT, which in a few left the potential's cell as it was.", "In our tests the cohesive energies of 22 transition metals missed by 0.4 eV per atom on average, and a compound carries its elements' errors in proportion.", "The states at the Fermi level are averaged over about 0.1 eV.", "A label such as Nb1 counts that element's sites, in the structure's order.", "The formation energy is relative to hcp Hf, bcc Nb and α-Ga.", "Our list of phases has no other structure of this formula, so none was compared."], "caution": "Some of these results are doubtful; see the notes after them.", "structure": {"cell": {"a": 3.483, "b": 20.004, "c": 4.216}, "sites": [["Hf", "4c", 0, 0.1958, 0.25], ["Nb", "4c", 0, 0.5659, 0.25], ["Nb", "4c", 0, 0.9433, 0.25], ["Ga", "4c", 0, 0.3357, 0.25]], "relaxed_in": "r²SCAN", "before_relaxation": {"source": "a calculated one from the Alexandria database", "space_group": "Cmcm", "cell": {"a": 4.227, "b": 20.109, "c": 3.526}, "sites": [["Hf", "4c", 0, 0.1968, 0.25], ["Nb", "4c", 0, 0.5585, 0.25], ["Nb", "4c", 0, 0.9367, 0.25], ["Ga", "4c", 0, 0.3358, 0.25]]}}, "values": {"formation_energy_eV_per_atom": -0.316, "energy_above_hull_meV_per_atom": 41, "cohesive_energy_eV_per_atom": 5.83, "band_gap_eV": 0.0, "states_at_fermi_level_per_eV_per_atom": 0.8, "unenhanced_sommerfeld_coefficient_mJ_per_K2_per_mol_of_atoms": 1.89, "density_g_per_cm3": 9.82, "volume_Å3_per_atom": 18.36, "magnetic_order": "none", "formation_energy_with_spin_orbit_eV_per_atom": -0.316, "band_gap_with_spin_orbit_eV": 0.0, "states_at_fermi_level_with_spin_orbit_per_eV_per_atom": 0.81, "dimensions_of_bonding": 3, "is_polar": false, "nearest_neighbours_Å": {"Nb–Nb": 2.74, "Nb–Ga": 2.77, "Hf–Ga": 2.8}, "neighbours": {"Hf": "5 Ga (1 at 2.80 and 4 at 2.81 Å), 4 Nb (2 at 3.13 and 2 at 3.49 Å) and 6 Hf (2 at 3.48 and 4 at 3.49 Å)", "Nb1": "10 Nb (6 at 2.74 to 3.01 and 4 at 3.38 to 3.48 Å), 2 Ga at 2.88 Å and 2 Hf at 3.13 Å", "Nb2": "10 Nb (8 at 2.74 to 3.10 and 2 at 3.48 Å), 2 Ga at 2.77 Å and 2 Hf at 3.49 Å", "Ga": "4 Nb (2 at 2.77 and 2 at 2.88 Å) and 5 Hf (1 at 2.80 and 4 at 2.81 Å)"}, "shortest_distances_of_other_pairs_Å": {"Ga–Ga": 3.48}, "lowest_mixture_of_other_formulas": [{"formula": "Hf3Nb2Ga3", "space_group": "P6_3/mcm", "share_of_atoms": 0.667, "formation_energy_eV_per_atom": -0.536, "structure_is_from": "the Materials Project"}, {"formula": "Nb", "share_of_atoms": 0.333}], "energy_above_that_mixture_meV_per_atom": 41}, "notes_on_the_results": {"notes": ["The crystal's relaxation moved far from the starting structure.", "No lower state came from starting with parallel or opposed spins."]}, "run_times": {"relaxation_and_ground_state": ["The learned potential PET-MAD, first guess at the structure, which DFT may not use (8 atoms): 12 s on 4 vCPUs (AMD EPYC).", "r²SCAN single point, 16 runs (8 atoms): from 11 s (280 k-points, light settings) to 35 s (280 k-points, spin-polarised, light settings) on 4 vCPUs (AMD EPYC), summing to 5.9 min.", "r²SCAN single point, 2 runs (16 atoms, spin-polarised, light settings): 15 s (140 k-points) and 15 s (120 k-points) on 16 vCPUs (AMD EPYC).", "r²SCAN relaxation, 3 runs (8 atoms): from 14 s (336 k-points, 5 steps) to 21 s (288 k-points, 13 steps) on 16 vCPUs (AMD EPYC), summing to 51 s.", "r²SCAN single point with band energies (8 atoms, 384 k-points, bands at 280 k-points): 11 s on 16 vCPUs (AMD EPYC).", "r²SCAN single point with density of states (8 atoms, 189 k-points, 1,512-point k-mesh for the density of states): 9 s on 16 vCPUs (AMD EPYC).", "r²SCAN+SOC single point with density of states (8 atoms, 189 k-points, 1,512-point k-mesh for the density of states): 37 s on 16 vCPUs (AMD EPYC).", "Together these used 61 vCPU-minutes."]}}